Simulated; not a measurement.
{"formula": "Fe5Al6", "space_group": "Immm", "property": "vacancy", "of": {"defect": "Al vacancy", "site": ["Al", "8l", 0, 0.2752, 0.1626], "ends_as": "Fe on Al's site beside a vacancy of Fe", "charge": 0}, "method": {"name": "r²SCAN supercell, relaxed in a fixed cell", "program": "dft", "known_error": "In 25 pure metals the vacancy's energy was 0.3 eV from the measured one on average and up to 1.1 eV off; no alloy or metallic compound was checked, and of magnetic compounds only two oxides, whose O vacancies were 0.3 and 0.9 eV too high."}, "notes": ["It is in an antiferromagnetic supercell of 110 atoms that repeats every 11.9 Å.", "In the compound the chemical potential of Al is at most its element's, and wherever it is lower, the vacancy costs less by as much.", "An element's sites are numbered in the order in which the structure lists them.", "The remaining notes are on the crystal's structure and ground state.", "r²SCAN puts the magnetic metals Cr, Fe and Co too low in energy beside many of their compounds, so one that has been made can seem unstable, most of all where that element is among its competing phases.", "r²SCAN can give a metal moments that are too large, or that the real one lacks, and can choose the wrong order."], "caution": "The crystal's structure or ground state is in some doubt; see the notes after the results.", "values": {"formation_energy_with_its_atom_put_in_its_element_eV": 0.88, "the_same_with_no_atom_moved_eV": 2.49, "element_as": "fcc Al (space group Fm-3m)", "change_of_net_moment_muB": 1.4}, "structure": {"cell": {"a": 3.947, "b": 6.46, "c": 11.449}, "sites": [["Fe", "2a", 0, 0, 0], ["Fe", "4i", 0, 0, 0.3117], ["Fe", "4j", 0.5, 0, 0.1483], ["Al", "4h", 0, 0.2058, 0.5], ["Al", "8l", 0, 0.2752, 0.1626]], "relaxed_in": "r²SCAN", "starting_structure": "a calculated one from the Alexandria database"}, "ground_state": {"method": "r²SCAN", "program": "dft", "energy_above_hull_meV_per_atom": 48, "magnetic_order": "antiferromagnetic"}, "notes_on_the_results": {"notes": ["Of the sites that DFT relaxed, the cheapest is Al2.", "Relaxing moves the nearest atoms: 7 Fe by between 2.27 Å inwards and 0.05 Å outwards; 5 Al by 0.05 Å inwards on average. One Fe atom moves into the empty site and leaves its own, so the defect is an antisite beside a vacancy of Fe. The distances that shorten by 0.4 Å or more, to under 3.6 Å, are 2 Fe–Fe from 4.08 to 2.50 Å, 1 Fe–Fe from 3.57 to 2.55 Å, 1 Fe–Fe from 3.30 to 2.61 Å, 2 Al–Fe from 4.50 to 2.72 Å and 1 Al–Fe from 5.01 to 3.04 Å.", "A learned potential (PET-OMat) gave DFT its first guesses, and found no other low minimum by pushing the atoms around this vacancy. From the undistorted crystal, DFT reached the same energy. Also relaxed: another Al2 from its first guess, 0.46 eV higher (its largest move is Fe's 2.15 Å and its shortest new contact is Fe–Fe at 2.48 Å); another Al2 from a pushed guess, 0.49 eV higher (its largest move is Fe's 2.39 Å and its shortest new contact is Fe–Fe at 2.36 Å). That comparison is only on the relaxation's coarser k-points. A further site was relaxed only with that potential, which puts Al1 higher, though it can misrank them.", "The remaining notes are on the crystal's structure and ground state.", "In its magnetic order, a distortion shifts atoms by up to 0.03 Å, which is averaged out in the structure that is given."]}, "run_times": {"this_property": ["The learned potential PET-OMat, relaxations of a supercell with a vacancy (109 atoms, 3 defect positions): 65 s on 16 vCPUs (AMD EPYC).", "r²SCAN relaxation in a fixed cell, 3 runs (16 k-points, spin-polarised): from 2.8 min (110 atoms, 6 steps) to 10 min (109 atoms, 17 steps) on 16 vCPUs (AMD EPYC), summing to 17 min.", "r²SCAN relaxation in a fixed cell, 3 runs (109 atoms, 16 k-points, spin-polarised): from 9 s (4 steps) to 24 s (19 steps) on one H100 GPU, summing to 43 s.", "r²SCAN single point (22 atoms, 540 k-points, spin-polarised): 8 s on one H100 GPU.", "r²SCAN single point (22 atoms, 80 k-points, spin-polarised): 83 s on 4 vCPUs (AMD EPYC).", "r²SCAN single point, 3 runs (109 atoms, spin-polarised): from 84 s (16 k-points) to 9.1 min (108 k-points) on 16 vCPUs (AMD EPYC), summing to 13 min.", "Together these used 8.5 vCPU-hours and 51 s of an H100.", "Its runs, timed or not, include those on the perfect crystal, but not any shared ones behind its element's energy."]}}